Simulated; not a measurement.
{"formula": "Ti2InN0.5C0.5", "space_group": "P6_3/mmc", "property": "random alloy", "of": {"alloy": "Ti2InN1-xCx", "x": 0.5}, "method": {"name": "r²SCAN on a special quasirandom cell of 64 atoms, at 0 K and without the entropy of mixing", "program": "The DFT code, and icet 4.0 for the arrangement", "known_error": "We have no test on such alloys, and in our tests on eight alloys of two metals, the mixing energy missed the measured or fitted one by 17 meV per atom on average, and by 48 in Cu–Au."}, "notes": ["Neither end member was found to have moments, and the cell was calculated without spin.", "The distances are means over each shared site's 6 nearest atoms.", "Our list of phases has no other structure of this formula, so none was compared."], "structure": {"cell": {"a": 3.112, "c": 13.987}, "sites": [["Ti", "4f", "1/3", "2/3", 0.5784], ["In", "2c", "1/3", "2/3", 0.25], [{"N": 0.5, "C": 0.5}, "2a", 0, 0, 0]], "relaxed_in": "r²SCAN", "starting_structure": "one between the relaxed Ti2InN and Ti2InC, both begun in the structure of Ti2InN, which is a calculated one from the Materials Project"}, "values": {"mixing_energy_meV_per_atom": -16.9, "interaction_parameter_eV_per_shared_site": -0.27, "formation_energy_eV_per_atom": -1.019, "density_g_per_cm3": 6.33, "volume_Å3_per_atom": 14.66, "volume_above_vegards_law_percent": 0.1, "mean_nearest_neighbour_distances_Å": {"Ti–N": 2.1, "Ti–C": 2.11}}, "ground_state": {"method": "r²SCAN", "program": "dft", "energy_above_hull_meV_per_atom": 0}, "notes_on_the_results": {"notes": ["The mixing energy takes the end members on the cell's own k-points, and would be −16.9 meV per atom with them on their usual meshes. In our tests on small cells of metals, the k-points left errors of up to 4 meV per atom in the mixing energy.", "The structure is the supercell's average, in Ti2InN's symmetry, and the atoms lie up to 0.02 Å from its sites. A learned potential took the relaxation's first steps, and DFT finished it.", "The formation energy is relative to ω-Ti (lower in r²SCAN than its usual form), tetragonal In, N₂ molecules and graphite."]}, "run_times": {"this_property": ["r²SCAN single point, 16 runs: from 5 s (8 atoms, 432 k-points, light settings) to 16 s (16 atoms, 216 k-points, spin-polarised, light settings) on 4 vCPUs, summing to 2.6 min.", "r²SCAN single point, 3 runs: from 21 s (8 atoms, 864 k-points) to 3.5 min (64 atoms, 108 k-points) on 16 vCPUs (AMD EPYC), summing to 4.3 min.", "r²SCAN relaxation, 3 runs (8 atoms): from 14 s (432 k-points, 5 steps) to 53 s (1,024 k-points, 5 steps) on 4 vCPUs, summing to 93 s.", "r²SCAN relaxation (64 atoms, 60 k-points, 5 steps): 3.8 min on 16 vCPUs (AMD EPYC).", "r²SCAN single point with band energies, 2 runs (8 atoms, 507 k-points, bands at 164 k-points): 13 to 18 s each on 4 vCPUs.", "The learned potential PET-MAD, first guess at the structure, which DFT may not use (8 atoms): 13 s on 4 vCPUs (AMD EPYC).", "The learned potential PET-MAD, relaxations of the shaken end members, with the choice of their supercell (64 atoms): 34 s on 4 vCPUs (AMD EPYC).", "icet and the learned potential PET-MAD, search for a special quasirandom structure, and its relaxation to start DFT from (64 atoms): 28 s on 4 vCPUs (AMD EPYC).", "Together these used 2.6 vCPU-hours.", "Its runs, timed or not, include those on its pure end members."]}}